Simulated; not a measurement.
{"formula": "YBi2RuO8", "space_group": "Cmmm", "property": "Bader charges", "method": {"name": "r²SCAN, with Bader's analysis of the density", "program": "our DFT code", "known_error": "In our tests on over 100 crystals, our DFT code's and VASP's mean charges of an element differed by 0.01 e in the median, and by about 0.3 e at most, in perchlorates, where our DFT code's match a calculation with all the electrons."}, "notes": ["Sites are numbered by element in the order of the structure's list, and are given only where an element's atoms differ by 0.05 e or more.", "A Bader charge is not an oxidation state: in a salt it's usually smaller, and in an alloy it also counts how the atoms share the space.", "Our own script averages the atoms' charges, and gives any maximum of the density on a bond between two like atoms of a non-metal or metalloid to those atoms.", "Electrons between the atoms, as in an electride, count as an atom's unless the density has a maximum there.", "The values leave out spin–orbit coupling.", "The remaining notes are on the crystal's structure and ground state.", "Without a U, r²SCAN can turn an insulating oxide or halide with moments into a metal.", "The magnetic orders were compared without spin–orbit coupling, which is strong on Ru, and can change which is lowest.", "r²SCAN can give a metal moments that are too large, or that the real one lacks, and can choose the wrong order."], "structure": {"cell": {"a": 6.97, "b": 7.039, "c": 6.762}, "sites": [["Y", "2a", 0, 0, 0], ["Bi", "4l", 0, 0.5, 0.2575], ["Ru", "2d", 0, 0, 0.5], ["O", "4i", 0, 0.316, 0], ["O", "4j", 0, 0.2779, 0.5], ["O", "8o", 0.1843, 0, 0.2785]], "relaxed_in": "r²SCAN", "starting_structure": "a calculated one from the Alexandria database"}, "values": {"mean_charges_e": {"Y": 2.29, "Bi": 2.3, "Ru": 2.12, "O": -1.12}, "charges_of_unlike_sites_e": {"O1": -1.22, "O2": -1.03, "O3": -1.12}, "mean_basin_volumes_Å3": {"Y": 12.8, "Bi": 15.0, "Ru": 10.3, "O": 14.1}}, "ground_state": {"method": "r²SCAN", "program": "our DFT code", "energy_above_hull_meV_per_atom": 97, "magnetic_order": "antiferromagnetic"}, "notes_on_the_results": {"notes": ["The remaining notes are on the crystal's structure and ground state.", "The crystal's relaxation began in space group P2/m with 12 atoms in the primitive cell, and ended within 0.03 Å of the higher symmetry of space group Cmmm."]}, "run_times": {"this_property": ["Our DFT code, r²SCAN single point with Bader charges (24 atoms, 250 k-points, spin-polarised): 49 s on 16 vCPUs (AMD EPYC)."]}}